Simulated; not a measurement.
{"formula": "Na2RhF5", "space_group": "Cmcm", "property": "refractive index and optical absorption", "method": {"name": "r²SCAN by independent particles, moved to HSE06's gap, without excitons, local fields, phonons or spin–orbit coupling", "program": "dft"}, "notes": ["If this gap lies between the filled and the empty d levels of Rh, excitations within that shell can absorb light far below it.", "The onsets share the error of HSE06's gap. In our tests on 13 compounds of Ru, Rh or Os without moments, to which it gave under 2.3 eV, HSE06's gap was always wider than the measured one, by 0.35 eV on average.", "Coordinates of k are in the reciprocal axes of the conventional cell."], "caution": "Some of these results are doubtful; see the notes after them.", "values": {"refractive_index_at_long_wavelengths": 1.54, "electronic_permittivity": 2.37, "refractive_index_at_589_nm": 1.59, "refractive_index_at_589_nm_by_polarisation": {"along a": 1.78, "along b": 1.48, "along c": 1.51}, "birefringence_at_long_wavelengths": 0.187, "birefringence_at_589_nm": 0.296, "abbe_number": 9.5, "onset_of_direct_absorption_at_1_per_μm_eV": 3.27, "onset_above_band_gap_eV": 0.35, "onset_of_direct_absorption_at_10_per_μm_eV": 3.3, "direct_absorption_at_589_nm_per_μm": 0, "efficiency_of_an_ideal_solar_cell_0.5_μm_thick_by_direct_absorption_percent": 2.5}, "structure": {"cell": {"a": 3.987, "b": 11.376, "c": 10.675}, "sites": [["Na", "8f", 0, 0.1412, 0.0647], ["Rh", "4c", 0, 0.835, 0.25], ["F", "4c", 0, 0.3107, 0.25], ["F", "8f", 0, 0.0457, 0.6187], ["F", "8f", 0, 0.2821, 0.61]], "relaxed_in": "r²SCAN", "starting_structure": "a calculated one from the Alexandria database"}, "ground_state": {"method": "r²SCAN", "program": "dft", "energy_above_hull_meV_per_atom": 59, "magnetic_order": "none"}, "notes_on_the_results": {"notes": ["The shift to HSE06's gap, of 1.86 eV, is probably set by d or f levels. It would then be false for the other transitions, and this spectrum far from the real one.", "Every transition is moved up by 1.86 eV, which makes the least direct gap 2.97 eV, as in HSE06. The band gap in HSE06 is 2.92 eV, and without phonons nothing is absorbed between the two.", "The transition across r²SCAN's least direct gap, at the zone-boundary point k = (0, 1, 0), is forbidden or nearly so: its Kane energy 2|p|²/m is under 0.01 eV. The first transition at that point whose mean Kane energy is 1 eV or more lies 0.36 eV higher.", "Direct absorption that is under 1 per μm, but can still matter in a thick piece, begins at the least direct gap of 2.97 eV.", "Some polarisation reaches 1 per μm at 3.26 eV, but from 4.10 to 4.33 eV none does, and only at 4.82 eV do they all. By axis, it is first reached at 3.26 eV along a, 4.82 eV along b and 4.69 eV along c. In between, the strongest absorption falls back to 0.45 per μm, at 4.20 eV.", "Up to 10 eV, the mean ε₂, smoothed by 0.1 eV, has 5 peaks, of which the lowest in energy and the most prominent are 3.1 at 3.4 eV, 0.92 at 5.2 eV, 2.8 at 8.3 eV and 4.0 at 9.0 eV.", "Sunlight (AM1.5G) offers 2.3 mA/cm² above the band gap of 2.92 eV, of which a film 500 nm thick on a mirror, with no reflection at its front, absorbs 1.1. With only the radiative loss of a perfect absorber with that gap, a film's efficiency would be 2.5%. That is as uncertain as the absorption near the edge.", "The shift exceeds the gap that it corrects, so the strength of the absorption near the edge is uncertain.", "Spin–orbit coupling, which is left out, narrows the band gap by 0.07 eV, and may move the onsets by as much.", "A weaker band lies below the main absorption, and the onset at 1 per μm may be either's.", "The remaining notes are on the crystal's structure and ground state.", "In our tests on compounds of Rh, Ir, Pd, Pt or Au with oxygen or a halogen, so narrow a gap in r²SCAN was typically 45 to 65% narrower than HSE06's, which may itself be too wide."], "on_the_method": {"known_error": "In our test on pyrite, in which so large a shift was set by d levels, this method put the edge of absorption over 1 eV too high."}}, "run_times": {"this_property": ["HSE06 single point (16 atoms, 96 k-points): 19 s on 16 vCPUs (AMD EPYC).", "r²SCAN single point with independent-particle optics (16 atoms, 80 k-points, 40-point k-mesh for the optics, 131 bands, k·p interpolation between the k-points): 7.9 min on 4 vCPUs (Intel Xeon).", "r²SCAN single point with independent-particle optics (16 atoms, 80 k-points, 1 k-point for the optics, 32 empty bands): 21 s on 4 vCPUs (Intel Xeon).", "Together these used 38 vCPU-minutes."]}}